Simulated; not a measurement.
{"formula": "NaPbP3O9", "space_group": "P-1", "property": "electric field gradients and quadrupole couplings", "method": {"name": "r²SCAN", "program": "dft", "known_error": "In our tests on 74 crystals, 83 quadrupole couplings of various elements lay typically 10% from the measured ones, and within 25% four times in five, though small ones can be far off."}, "notes": ["The gradients are for atoms at rest. Vzz is the tensor's principal value of largest size. A coupling is the size of eQVzz/h, for the isotope's tabulated quadrupole moment Q (Stone, IAEA, INDC(NDS)-0833, 2021). A site's number counts its element's sites in the structure's order.", "Spin–orbit coupling is left out, which can move the gradients at and beside Pb. In our tests it moved some heavy elements' by next to nothing, and Bi's in Bi₂Se₃ by over half.", "We haven't compared a gradient at Pb with measurement, so the known error doesn't cover it.", "The remaining notes are on the crystal's structure and ground state.", "The gap in r²SCAN is typically 20 to 30% too narrow, by our tests.", "With spin–orbit coupling a gap in r²SCAN is usually too narrow, so it needn't be nearer the real one than the gap without."], "caution": "The crystal's structure or ground state is in some doubt; see the notes after the results.", "values": {"sites": {"Na": {"Vzz_1e21_V_per_m2": 0.98, "asymmetry": 0.51, "Vzz_axis": "towards a neighbouring O", "isotope": "23Na", "quadrupole_coupling_size_MHz": 2.47, "highest_NQR_line_MHz": 1.29}, "Pb": {"Vzz_1e21_V_per_m2": 9.44, "asymmetry": 0.15}, "P1": {"Vzz_1e21_V_per_m2": -8.02, "asymmetry": 0.46}, "P2": {"Vzz_1e21_V_per_m2": -8.02, "asymmetry": 0.56}, "P3": {"Vzz_1e21_V_per_m2": -6.01, "asymmetry": 0.44}, "O1": {"Vzz_1e21_V_per_m2": 13.9, "asymmetry": 0.37, "isotope": "17O", "quadrupole_coupling_size_MHz": 8.59, "highest_NQR_line_MHz": 2.51}, "O2": {"Vzz_1e21_V_per_m2": 8.23, "asymmetry": 0.23, "isotope": "17O", "quadrupole_coupling_size_MHz": 5.1, "highest_NQR_line_MHz": 1.51}, "O3": {"Vzz_1e21_V_per_m2": 8.39, "asymmetry": 0.3, "isotope": "17O", "quadrupole_coupling_size_MHz": 5.19, "highest_NQR_line_MHz": 1.53}, "O4": {"Vzz_1e21_V_per_m2": 14.1, "asymmetry": 0.23, "isotope": "17O", "quadrupole_coupling_size_MHz": 8.75, "highest_NQR_line_MHz": 2.6}, "O5": {"Vzz_1e21_V_per_m2": 8.49, "asymmetry": 0.3, "isotope": "17O", "quadrupole_coupling_size_MHz": 5.25, "highest_NQR_line_MHz": 1.55}, "O6": {"Vzz_1e21_V_per_m2": 8.02, "asymmetry": 0.22, "isotope": "17O", "quadrupole_coupling_size_MHz": 4.96, "highest_NQR_line_MHz": 1.47}, "O7": {"Vzz_1e21_V_per_m2": 7.81, "asymmetry": 0.18, "isotope": "17O", "quadrupole_coupling_size_MHz": 4.84, "highest_NQR_line_MHz": 1.44}, "O8": {"Vzz_1e21_V_per_m2": 8.56, "asymmetry": 0.27, "isotope": "17O", "quadrupole_coupling_size_MHz": 5.3, "highest_NQR_line_MHz": 1.57}, "O9": {"Vzz_1e21_V_per_m2": 12.8, "asymmetry": 0.54, "isotope": "17O", "quadrupole_coupling_size_MHz": 7.93, "highest_NQR_line_MHz": 2.26}}}, "structure": {"cell": {"a": 6.812, "b": 7.197, "c": 7.795, "alpha": 84.21, "beta": 80.18, "gamma": 84.03}, "sites": [["Na", "2i", 0.0356, 0.1247, 0.1542], ["Pb", "2i", 0.485, 0.7649, 0.853], ["P", "2i", 0.1023, 0.6136, 0.2228], ["P", "2i", 0.2963, 0.8296, 0.4439], ["P", "2i", 0.3303, 0.2856, 0.7713], ["O", "2i", 0.132, 0.3579, 0.6963], ["O", "2i", 0.1465, 0.7592, 0.0733], ["O", "2i", 0.1553, 0.4118, 0.1977], ["O", "2i", 0.1942, 0.6594, 0.3884], ["O", "2i", 0.2445, 0.8313, 0.6373], ["O", "2i", 0.2606, 0.0031, 0.3289], ["O", "2i", 0.3024, 0.1129, 0.8947], ["O", "2i", 0.4176, 0.4373, 0.8439], ["O", "2i", 0.4678, 0.24, 0.5896]], "relaxed_in": "r²SCAN", "starting_structure": "a guess, made by putting other elements into another crystal's structure, and relaxing or resizing it with learned potentials"}, "ground_state": {"method": "r²SCAN", "program": "dft", "energy_above_hull_meV_per_atom": 0, "magnetic_order": "none"}, "notes_on_the_results": {"notes": ["The remaining notes are on the crystal's structure and ground state.", "Learned potentials relaxed some other structures of this formula and put them higher, and DFT didn't calculate them, so one may still be lower."]}, "run_times": {"this_property": ["r²SCAN single point with electric field gradients (28 atoms, 120 k-points): 25 s on 16 vCPUs (Intel Xeon)."]}}